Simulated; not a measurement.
{"formula": "NiVSe4", "space_group": "Cm", "property": "one free layer's structure and bands, and the energy to peel it off the crystal", "method": {"name": "r²SCAN+rVV10", "program": "dft", "known_error": "Layers with moments or a Hubbard U are all but untested against measurement, and in our tests of r²SCAN+rVV10 on others its exfoliation energies lay within the wide scatter of measurements for three crystals and 35% under the one measurement for a fourth, and of gapless layers only graphene has been compared, whose work function it put 0.3 eV too low."}, "notes": ["Energies are for each Å² that the layer has in the crystal.", "The layer's values leave out spin–orbit coupling.", "The free layer keeps the order of spins that it has within the crystal, and no other was tried.", "r²SCAN can give a metal moments that the real one lacks, so the layer's may be false, and so may the bands that it has with them.", "The shortest contact between the crystal's layers is Se–Se.", "The layer was relaxed with about 14 Å of vacuum between its images, keeping its symmetry, and wasn't tested for distortions or unstable vibrations. Its cell is converged to about 0.3% by its stress, with any steps made between relaxations in fixed cells.", "The space group and the ground state are the bulk crystal's, as are the sizes of the errors in the later notes, though their warnings about the method hold for the layer too.", "The remaining notes are on the crystal's structure and ground state.", "Without a U, r²SCAN+rVV10 can turn an insulating sulfide or selenide with moments into a metal, as r²SCAN did GaV₄S₈ in our tests, though most such metals had no gap in HSE06 either.", "r²SCAN+rVV10 can give a metal moments that are too large, or that the real one lacks, and can choose the wrong order."], "caution": "The crystal's structure or ground state is in some doubt; see the notes after the results.", "structure": {"free_layer": {"layer_group_in_its_standard_setting": "p2/m11", "cell": {"a": 3.402, "b": 5.967, "gamma": 90.0}, "columns": ["element", "x", "y", "height_Å", "moment_within_its_sphere_μB"], "atoms": [["Ni", 0.0, 0.0, 0.0, 0.28], ["V", 0.5, 0.5, 0.0, 1.32], ["Se", 0.0, 0.6771, -1.467, -0.11], ["Se", 0.5, 0.1531, -1.396, -0.05], ["Se", 0.5, 0.8469, 1.396, -0.05], ["Se", 0.0, 0.3229, 1.467, -0.11]], "relaxed_in": "r²SCAN+rVV10"}, "bulk_crystal": {"cell": {"a": 12.825, "b": 3.441, "c": 6.088, "beta": 117.91}, "sites": [["Ni", "2a", 0, 0, 0], ["V", "2a", 0.4947, 0, 0.5156], ["Se", "2a", 0.1163, 0, 0.4455], ["Se", "2a", 0.3822, 0, 0.0459], ["Se", "2a", 0.6232, 0, 0.9681], ["Se", "2a", 0.8665, 0, 0.5528]], "relaxed_in": "r²SCAN+rVV10", "starting_structure": "a calculated one from the Alexandria database"}}, "values": {"exfoliation_energy_meV_per_Å2": 23.7, "exfoliation_energy_meV_per_atom": 83, "layer_band_gap_eV": 0.0, "layer_states_at_fermi_level_per_eV_per_atom": 0.28, "layer_work_function_eV": 5.46, "layer_magnetic_order": "ferromagnetic", "layer_net_moment_μB_per_formula_unit": 1.34, "layer_thickness_between_outermost_nuclei_Å": 2.93, "layer_strain_when_freed_percent": {"least": -2.0, "greatest": -1.1}, "layer_spacing_in_the_crystal_Å": 5.67, "shortest_contact_between_layers_Å": 3.42}, "ground_state": {"method": "r²SCAN+rVV10", "program": "dft", "energy_above_hull_meV_per_atom": 62, "magnetic_order": "ferromagnetic", "kind_of_order_is_decided_in_this_method": false}, "notes_on_the_results": {"notes": ["The remaining notes are on the crystal's structure and ground state.", "The crystal's relaxation moved far from the starting structure.", "The magnetic order is undecided, since the lowest states are too close to rank with confidence."]}, "run_times": {"this_property": ["r²SCAN+rVV10 single point, 11 runs (6 atoms, spin-polarised): from 14 s (160 k-points, cell with vacuum) to 96 s (1,728 k-points) on 16 vCPUs (AMD EPYC), summing to 13 min.", "r²SCAN+rVV10 relaxation in a fixed cell, 4 runs (6 atoms, 144 k-points, spin-polarised, cell with vacuum): from 20 s (4 steps) to 38 s (8 steps) on 16 vCPUs (AMD EPYC), summing to 1.7 min.", "r²SCAN+rVV10 single point with band energies (6 atoms, 160 k-points, bands at 211 k-points, spin-polarised, cell with vacuum): 24 s on 16 vCPUs (AMD EPYC).", "Together these used 4.1 vCPU-hours."]}}